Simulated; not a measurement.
{"formula": "MgMn3Te4", "space_group": "P-4m2", "property": "altermagnetism and spin splitting", "method": {"name": "r²SCAN+rVV10", "program": "dft", "known_error": "Its classing of a given order agreed with a second analysis for all 137 antiferromagnets in our tests, so it is as sure as the calculated order and structure."}, "notes": ["The values leave out spin–orbit coupling.", "The remaining notes are on the crystal's structure and ground state.", "Without a U, the gap in r²SCAN+rVV10 of a compound with moments on an open d shell can be several times too narrow.", "With spin–orbit coupling a gap in r²SCAN+rVV10 is usually too narrow, so it needn't be nearer the real one than the gap without.", "r²SCAN+rVV10 can choose the wrong magnetic order, or give one to a crystal that really has none."], "structure": {"cell": {"a": 4.462, "c": 12.656}, "sites": [["Mg", "1a", 0, 0, 0], ["Mn", "1d", 0, 0, 0.5], ["Mn", "2f", 0.5, 0.5, 0.2537], ["Te", "2g", 0, 0.5, 0.1307], ["Te", "2g", 0, 0.5, 0.6231]], "relaxed_in": "r²SCAN+rVV10", "starting_structure": "a calculated one from the Alexandria database"}, "values": {"is_altermagnet": false, "largest_spin_moment_within_a_sphere_μB": 4.35}, "ground_state": {"method": "r²SCAN+rVV10", "program": "dft", "energy_above_hull_meV_per_atom": 25, "magnetic_order": "antiferromagnetic"}, "notes_on_the_results": {"notes": ["In the calculated order, spins are opposed in half of the Mn1–Mn2 pairs at 4.44 Å and in all of the Mn1–Mn1 pairs at 4.46 Å. An element's sites are numbered as they come in the structure. The real crystal's pattern can be another.", "It isn't an altermagnet, since a translation takes one spin's atoms to the other's, which makes the two spins' bands the same at every k-point. None of the orders that were searched is one."]}}